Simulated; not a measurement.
{"formula": "Ge4SeS3", "space_group": "P-1", "property": "Bader charges", "method": {"name": "r²SCAN+rVV10, with Bader's analysis of the density", "program": "our DFT code", "known_error": "In our tests on over 100 crystals, our DFT code's and VASP's mean charges of an element differed by 0.01 e in the median, and by about 0.3 e at most, in perchlorates, where our DFT code's match a calculation with all the electrons."}, "notes": ["Sites are numbered by element in the order of the structure's list, and are given only where an element's atoms differ by 0.05 e or more.", "A Bader charge is not an oxidation state: in a salt it's usually smaller, and in an alloy it also counts how the atoms share the space.", "Our own script averages the atoms' charges, and gives any maximum of the density on a bond between two like atoms of a non-metal or metalloid to those atoms.", "The remaining notes are on the crystal's structure and ground state.", "The gap in r²SCAN+rVV10 is typically 20 to 30% too narrow, by our tests."], "structure": {"cell": {"a": 5.772, "b": 5.772, "c": 11.264, "alpha": 101.97, "beta": 101.65, "gamma": 101.43}, "sites": [["Ge", "2i", 0.114, 0.2517, 0.117], ["Ge", "2i", 0.2436, 0.624, 0.6295], ["Ge", "2i", 0.2426, 0.8628, 0.3712], ["Ge", "2i", 0.3783, 0.2492, 0.8776], ["Se", "2i", 0.2989, 0.2984, 0.3498], ["S", "2i", 0.194, 0.2135, 0.6569], ["S", "2i", 0.2077, 0.6945, 0.1495], ["S", "2i", 0.2967, 0.8087, 0.8512]], "relaxed_in": "r²SCAN+rVV10", "starting_structure": "an ordered model of a disordered alloy, made by putting other elements into a structure from the Materials Project or the Crystallography Open Database and relaxing it with the learned potential PET-OMat"}, "values": {"mean_charges_e": {"Ge": 0.82, "Se": -0.68, "S": -0.86}, "charges_of_unlike_sites_e": {"Ge1": 0.8, "Ge2": 0.8, "Ge3": 0.8, "Ge4": 0.86}, "mean_basin_volumes_Å3": {"Ge": 18.7, "Se": 26.4, "S": 24.3}}, "ground_state": {"method": "r²SCAN+rVV10", "program": "our DFT code", "energy_above_hull_meV_per_atom": 27, "magnetic_order": "none"}, "run_times": {"this_property": ["Our DFT code, r²SCAN+rVV10 single point with Bader charges (16 atoms, 120 k-points): 20 s on 16 vCPUs (AMD EPYC)."]}}